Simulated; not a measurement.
{"formula": "CuCrZrS4", "space_group": "Imma", "property": "surface energy and band edges", "of": {"face": "(0 0 1)", "terminations": ["Cr2S4, with Cu at 1.22 Å beneath it as cut", "Cu, with 2 S at 1.23 Å beneath it as cut"]}, "method": {"name": "r²SCAN on a slab", "program": "dft"}, "notes": ["Those differ slightly, which adds to the error of any difference between the runs, and can by itself fail a check.", "The cut breaks 3.8 Cr–S (2.45 Å), 3.8 Cu–S (2.30 Å) and 3.8 Zr–S (2.56 Å) bonds per nm², for the two new faces together.", "The slab's two sides differ, so its energy and stress are their means, and any pair of numbers is in the order of the terminations.", "The slab is bare and stoichiometric. A learned potential (PET-OMat) chose its cut.", "The remaining notes are on the crystal's structure and ground state.", "r²SCAN can choose the wrong magnetic order, or give one to a crystal that really has none."], "caution": "Some of these results are doubtful; see the notes after them.", "structure": {"cell": {"a": 7.245, "b": 7.204, "c": 10.112}, "sites": [["Cu", "4e", 0, 0.25, 0.6203], ["Cr", "4a", 0, 0, 0], ["Zr", "4c", 0.25, 0.25, 0.25], ["S", "8h", 0, -0.0006, 0.7581], ["S", "8i", 0.2291, 0.25, 0.9977]], "relaxed_in": "r²SCAN", "starting_structure": "a calculated one from the Materials Project", "slab": {"atoms": 84, "thickness_A": 30.3, "surface_cell": {"a": 7.2, "b": 7.24, "gamma": 90.0}}}, "values": {"mean_surface_energy_J_per_m2": null, "ionisation_energy_eV": null, "electron_affinity_eV": null}, "ground_state": {"method": "r²SCAN", "program": "dft", "energy_above_hull_meV_per_atom": 0, "magnetic_order": "antiferromagnetic"}, "notes_on_the_results": {"notes": ["As cut, the slab seems to have an electric field inside, from a polar cut or from charge that passes between its sides, and it wasn't relaxed. Another termination of this face needn't have one. Such a field tilts a slab's levels, and makes its energy depend on its thickness. So its figures are unreliable, and none is given as a value.", "The remaining notes are on the crystal's structure and ground state.", "Without a U, the gap in r²SCAN of a compound with moments on an open d shell can be several times too narrow."], "on_the_method": {"known_error": "None applies, since it gives no value."}}, "run_times": {"this_property": ["The learned potential PET-OMat, first guess at the structure, which DFT may not use (28 atoms): 18 s on 4 vCPUs (Intel Xeon).", "The learned potential PET-OMat, screening and relaxations of candidate slabs, 4 runs: from 77 s (at most 96 atoms, 1 face) to 5.8 min (at most 200 atoms, 5 faces) on 16 vCPUs, summing to 11 min.", "r²SCAN single point, 15 runs (spin-polarised): from 28 s (56 atoms, 9 k-points, cell with vacuum) to 8.3 min (84 atoms, 64 k-points, cell with vacuum) on 16 vCPUs, summing to 50 min.", "r²SCAN single point (112 atoms, 36 k-points, spin-polarised, cell with vacuum): 5.6 min on 32 vCPUs (AMD EPYC).", "r²SCAN single point, 3 runs (28 atoms, spin-polarised): from 44 s (63 k-points) to 77 s (72 k-points) on 4 vCPUs, summing to 3.0 min.", "r²SCAN single point, 2 runs (56 atoms, spin-polarised, cell with vacuum): 76 s (16 k-points) and 6.5 min (12 k-points) on 16 vCPUs.", "r²SCAN relaxation in a fixed cell, 2 runs (56 atoms, spin-polarised, cell with vacuum): 88 s (16 k-points, 5 steps) and 2.3 min (8 k-points, 7 steps) on 16 vCPUs (AMD EPYC).", "r²SCAN relaxation in a fixed cell, 5 runs (spin-polarised, cell with vacuum): from 3.0 min (84 atoms, 16 k-points, 5 steps) to 5.8 min (84 atoms, 9 k-points, 9 steps) on 16 vCPUs (AMD EPYC), summing to 24 min.", "r²SCAN single point with band energies, 4 runs (spin-polarised): from 23 s (28 atoms, 32 k-points, bands at 1 k-point) to 8.6 min (84 atoms, 40 k-points, bands at 14 k-points, cell with vacuum) on 16 vCPUs (AMD EPYC), summing to 18 min.", "r²SCAN single point with band energies (28 atoms, 18 k-points, bands at 1 k-point, spin-polarised): 23 s on 4 vCPUs (AMD EPYC).", "HSE06 single point (28 atoms, 18 k-points, spin-polarised): 68 s on 16 vCPUs (Intel Xeon).", "PBEsol+U single point, 6 runs (28 atoms, 4 k-points, spin-polarised): 16 to 32 s each on 4 vCPUs, summing to 2.2 min.", "PBEsol+U search for the lowest filling of the orbitals (28 atoms, 4 k-points, spin-polarised, light settings): 16 s on 4 vCPUs (Intel Xeon Platinum 8488C).", "HSE06 single point (28 atoms, 18 k-points, spin-polarised): 3.3 min on 32 vCPUs (Intel Xeon).", "HSE06 single point, 3 runs (spin-polarised, cell with vacuum): from 9.0 min (56 atoms, 9 k-points) to 14 min (56 atoms, 6 k-points) on 16 vCPUs (AMD EPYC), summing to 34 min.", "Together these used 45 vCPU-hours.", "These runs were for 5 cuts of its faces together."]}}